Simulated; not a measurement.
{"formula": "C18H16", "space_group": "C2/c", "property": "effective masses", "method": {"name": "r²SCAN+rVV10 without spin–orbit coupling or phonons, as the bare bands' conductivity masses, averaged over each edge's carriers at 300 K", "program": "The DFT code and BoltzTraP2 26.3.1"}, "notes": ["A carrier's mass is the harmonic mean over directions.", "The distance to the next band is the least at one k-point, among the states within 0.1 eV of the edge.", "Values are capped at 50 mₑ. A heavier mass is only rough, and the interpolation's noise can make it far too light.", "Coordinates of k are in the reciprocal axes of the conventional cell.", "The remaining notes are on the crystal's structure and ground state.", "In a crystal of molecules, the gap in r²SCAN+rVV10 was typically 35 to 45% narrower than by G₀W₀ in our tests."], "caution": "Some of these results are doubtful; see the notes after them.", "values": {"electron_mass_mₑ": 2.7, "electron_masses_by_direction_mₑ": {"along b": 1.8, "at 2° from the normal to the ab plane": 2.6, "at 2° from a": 5.0}, "electron_density_of_states_mass_mₑ": 2.5, "effective_density_of_conduction_states_at_300_K_per_cm3": 9.9e+19, "conduction_bottom_at": "zone-boundary point k = (1, 0, 0)", "distance_to_the_next_conduction_band_eV": 0.0, "hole_mass_mₑ": 6.6, "hole_masses_by_direction_mₑ": {"along b": 2.4, "at 2° from a": 35, "at 2° from the normal to the ab plane": "over 50"}, "hole_density_of_states_mass_mₑ": 9.0, "effective_density_of_valence_states_at_300_K_per_cm3": 6.8e+20, "valence_top_at": "zone-boundary point k = (0.5, 0.5, 0)", "distance_to_the_next_valence_band_eV": 0.0}, "structure": {"cell": {"a": 13.423, "b": 5.242, "c": 16.443, "beta": 93.89}, "sites": [["C", "8f", 0.0719, 0.13, 0.1586], ["C", "8f", 0.11, 0.0386, 0.6033], ["C", "8f", 0.1277, 0.3245, 0.9077], ["C", "8f", 0.1292, 0.4595, 0.4713], ["C", "8f", 0.1311, 0.3241, 0.1941], ["C", "8f", 0.2093, 0.0137, 0.583], ["C", "8f", 0.2304, 0.348, 0.1756], ["C", "8f", 0.2313, 0.3206, 0.8792], ["C", "8f", 0.2336, 0.3462, 0.4749], ["H", "8f", -0.0052, 0.1102, 0.1739], ["H", "8f", 0.0623, 0.1861, 0.5766], ["H", "8f", 0.0726, 0.3151, 0.4547], ["H", "8f", 0.0719, 0.3585, 0.8571], ["H", "8f", 0.1003, 0.4571, 0.2363], ["H", "8f", 0.1093, 0.1405, 0.9343], ["H", "8f", 0.1122, 0.4668, 0.031], ["H", "8f", 0.2233, 0.0021, 0.7965]], "relaxed_in": "r²SCAN+rVV10", "starting_structure": "a measured one from the Crystallography Open Database"}, "ground_state": {"method": "r²SCAN+rVV10", "program": "dft", "energy_above_hull_meV_per_atom": 133, "magnetic_order": "none"}, "notes_on_the_results": {"notes": ["Holes, whose edge lies at the zone-boundary point k = (0.5, 0.5, 0): 2.43 mₑ along b, 34.6 at 2° from a and 90 at 2° from the normal to the ab plane, with a harmonic mean of 6.64. Their density-of-states mass, with all bands and valleys, is 9.04 mₑ. At the edge's own wavevector, the next band lies 0.04 eV lower. Among the states within 0.1 eV of the edge, that vertical distance falls to zero.", "The remaining notes are on the crystal's structure and ground state.", "Its volume ends 7% smaller than in the measured structure from which it began. The calculation leaves out thermal and zero-point expansion."], "on_the_method": {"known_error": "We have no test on crystals of molecules or on bands as narrow as its holes', whose masses depend strongly on the functional, and whose real carriers often hop as small polarons."}}, "run_times": {"this_property": ["r²SCAN+rVV10 single point with band energies, 5 runs (68 atoms, 24 k-points): from 37 s (bands at 212 k-points) to 97 s (bands at 110 k-points) on 16 vCPUs, summing to 4.4 min.", "BoltzTraP2, band interpolation and Boltzmann transport (68 atoms, 4 bands, 316 irreducible k-points): 2 s on 4 vCPUs (AMD EPYC).", "Together these used 70 vCPU-minutes."]}}